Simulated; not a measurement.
{"formula": "Rb2CdPd3F12", "space_group": "C2/m", "property": "relaxed structure and formation energy", "method": {"name": "r²SCAN", "program": "dft", "known_error": "On oxides and halides in our tests, it missed measured formation enthalpies by 0.07 eV per atom and volumes by 1% on average. Its competing phases and elements may have used any of our builds. Put on one zero, their energies agreed within 0.13 meV per atom in nine of ten, but about one magnetic run in fifty ended in another state."}, "notes": ["DFT took every step of the relaxation. No distortion of lower symmetry was looked for, except any that an order of spins or orbitals brings, so the crystal may be unstable against one.", "The hull is built from a list of measured and predicted phases of these elements, in the same method. Most of those were relaxed by a learned potential and then loosely by DFT, which in a few left the potential's cell as it was.", "In our tests the cohesive energies of 22 transition metals missed by 0.4 eV per atom on average, and a compound carries its elements' errors in proportion.", "A label such as Pd1 counts that element's sites, in the structure's order.", "The formation energy is relative to bcc Rb, hcp Cd, fcc Pd (ferromagnetic in r²SCAN, unlike the real metal; the moments lower that metal by about 10 meV per Pd atom) and F₂ molecules.", "Our list of phases has no other structure of this formula, so none was compared.", "Without a U, r²SCAN can turn an insulating oxide or halide with moments into a metal.", "r²SCAN can give a metal moments that are too large, or that the real one lacks, and can choose the wrong order."], "caution": "Some of these results are doubtful; see the notes after them.", "values": {"formation_energy_eV_per_atom": -1.99, "energy_above_hull_meV_per_atom": 67, "cohesive_energy_eV_per_atom": 3.4, "band_gap_eV": 0.0, "states_at_fermi_level_per_eV_per_atom": 0.05, "unenhanced_sommerfeld_coefficient_mJ_per_K2_per_mol_of_atoms": 0.12, "density_g_per_cm3": 4.44, "volume_Å3_per_atom": 17.25, "magnetic_order": "antiferromagnetic", "kind_of_order_is_decided_in_this_method": false, "net_moment_μB_per_formula_unit": 0.0, "dimensions_of_bonding": 3, "is_polar": false, "nearest_neighbours_Å": {"Pd–F": 1.93, "Cd–F": 2.21, "Rb–F": 3.04}, "neighbours": {"Rb": "9 F at 3.04 to 3.60 Å [4 more F at 3.76 to 3.80 Å]", "Cd": "6 F (4 at 2.21 and 2 at 2.28 Å) [CdF₆ octahedron, angles 76 to 104°]", "Pd1": "6 F (2 at 1.93 and 4 at 2.06 Å) [PdF₆ octahedron, angles 84 to 96°]", "Pd2": "6 F (2 at 2.03, 2 at 2.05 and 2 at 2.13 Å) [PdF₆ octahedron, angles 81 to 99°]", "F1 and F4": "1 Pd at 1.93 to 2.05 Å, 1 Cd at 2.21 to 2.28 Å (Pd–F–Cd 122 to 125°) and 1 Rb at 3.04 to 3.11 Å", "F2": "2 Pd at 2.03 Å (137° apart) and 2 Rb at 3.45 and 3.60 Å", "F3": "2 Pd at 2.06 and 2.13 Å (139° apart) and 2 Rb at 3.21 and 3.60 Å"}, "shortest_distances_of_other_pairs_Å": {"Cd–Pd": 3.73, "Pd–Pd": 3.78}, "lowest_mixture_of_other_formulas": [{"formula": "Rb2PdF6", "space_group": "Fm-3m", "share_of_atoms": 0.5, "formation_energy_eV_per_atom": -2.34, "structure_is_from": "the Materials Project"}, {"formula": "PdF2", "space_group": "Pa-3", "share_of_atoms": 0.333, "formation_energy_eV_per_atom": -1.412, "structure_is_from": "the Materials Project"}, {"formula": "CdF2", "space_group": "Fm-3m", "share_of_atoms": 0.167, "formation_energy_eV_per_atom": -2.495, "structure_is_from": "the Materials Project"}], "energy_above_that_mixture_meV_per_atom": 67}, "structure": {"cell": {"a": 12.843, "b": 7.557, "c": 7.478, "beta": 121.18}, "sites": [["Rb", "4i", 0.3714, 0, 0.6063], ["Cd", "2a", 0, 0, 0], ["Pd", "2c", 0, 0, 0.5], ["Pd", "4e", 0.25, 0.25, 0], ["F", "4i", 0.0881, 0, 0.355], ["F", "4i", 0.3152, 0, 0.0825], ["F", "8j", 0.1106, 0.2031, 0.683], ["F", "8j", 0.1337, 0.2178, 0.1079]], "relaxed_in": "r²SCAN", "before_relaxation": {"source": "a calculated one from the Alexandria database", "space_group": "R-3m", "cell": {"a": 8.018, "c": 17.835}, "sites": [["Rb", "6c", 0, 0, 0.3628], ["Cd", "3a", 0, 0, 0], ["Pd", "9d", 0.5, 0, 0.5], ["F", "18h", 0.1242, 0.8758, 0.1786], ["F", "18h", 0.1488, 0.8512, 0.9458]]}}, "notes_on_the_results": {"notes": ["The states at the Fermi level are averaged over about 0.1 eV. Its bands overlap so little that this average may be what gives it most of them, so they and the Sommerfeld coefficient are only rough.", "The crystal's relaxation began in space group R-3m with 18 atoms in the primitive cell, and didn't keep that symmetry.", "Through its 6 F, Cd shares corners with 6 Pd. Through its 6 F, each Pd shares corners with 2 Cd and 4 Pd (Pd–F–Pd 137 to 139°). That count leaves out Rb.", "The PdF₂ in the mixture lies 2 meV per atom below its usual form, which is in space group P4_2/mnm (COD 2310524).", "The magnetic order is undecided, since the lowest states are too close to rank with confidence.", "Against the structure on which the magnetic orders were first compared, the lowest one's relaxation strains the crystal by up to 3.6% and shifts atoms by up to 0.10 Å.", "Any gap is under 0.05 eV, as the valence and conduction bands touch or nearly do. They are at most 0.01 eV apart."]}, "run_times": {"relaxation_and_ground_state": ["The learned potential PET-MAD, first guess at the structure, which DFT may not use (18 atoms): 11 s on 4 vCPUs (AMD EPYC).", "r²SCAN single point, 12 runs (18 atoms): from 21 s (108 k-points, light settings) to 51 s (96 k-points, spin-polarised, light settings) on 4 vCPUs (Intel Xeon), summing to 7.0 min.", "r²SCAN single point, 29 runs (spin-polarised): from 6 s (18 atoms, 108 k-points, light settings) to 1.7 min (18 atoms, 400 k-points) on 16 vCPUs, summing to 15 min.", "r²SCAN relaxation, 13 runs (spin-polarised): from 13 s (18 atoms, 7×7×7 k-mesh, 4 steps) to 5.8 min (36 atoms, 108 k-points, 21 steps) on 16 vCPUs, summing to 14 min.", "r²SCAN single point (36 atoms, 49 k-points, spin-polarised, light settings): 79 s on 16 vCPUs (Intel Xeon).", "r²SCAN single point with band energies, 3 runs (36 atoms, 200 k-points, spin-polarised): from 67 s (bands at 140 k-points) to 5.1 min (bands at 43 k-points) on 16 vCPUs, summing to 8.1 min.", "Together these used 11 vCPU-hours."]}}